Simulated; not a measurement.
{"formula": "SrLa2Co", "space_group": "R-3m", "property": "electric field gradients and quadrupole couplings", "method": {"name": "r²SCAN", "program": "dft", "known_error": "In our tests on 74 crystals, none a known magnet or with a U, 83 quadrupole couplings lay typically 10% from the measured ones, but small ones can be far off, and in four salts with nearly degenerate d orbitals Fe's Mössbauer splittings were mostly 1.6 to 3 times too large."}, "notes": ["The gradients are for atoms at rest. Vzz is the tensor's principal value of largest size. A coupling is the size of eQVzz/h, for the isotope's tabulated quadrupole moment Q (Stone, IAEA, INDC(NDS)-0833, 2021).", "The gradients are those of the magnetic state, whose order, uneven filling of the orbitals or slight distortion can give a site a gradient or an asymmetry that the structure's symmetry forbids. Where it makes a site's atoms differ, the largest is given. An NQR line leaves out the hyperfine field of that order, which would split it.", "The remaining notes are on the crystal's structure and ground state.", "r²SCAN puts the magnetic metals Cr, Fe and Co too low in energy beside many of their compounds, so one that has been made can seem unstable, most of all where that element is among its competing phases."], "caution": "Some of these results are doubtful; see the notes after them.", "structure": {"cell": {"a": 4.111, "c": 30.48}, "sites": [["Sr", "3a", 0, 0, 0], ["La", "6c", 0, 0, 0.2139], ["Co", "3b", 0, 0, 0.5]], "relaxed_in": "r²SCAN", "starting_structure": "a calculated one from the Alexandria database"}, "values": {"sites": {"Sr": {"Vzz_1e21_V_per_m2": -0.68, "asymmetry": 0.0, "isotope": "87Sr", "quadrupole_coupling_size_MHz": 5.0, "highest_NQR_line_MHz": 0.833}, "La": {"Vzz_1e21_V_per_m2": 2.32, "asymmetry": 0.0, "isotope": "139La", "quadrupole_coupling_size_MHz": 11.6, "highest_NQR_line_MHz": 2.48}, "Co": {"Vzz_1e21_V_per_m2": -0.76, "asymmetry": 0.0, "Vzz_axis": "along c", "isotope": "59Co", "quadrupole_coupling_size_MHz": 7.67, "highest_NQR_line_MHz": 1.64}}}, "ground_state": {"method": "r²SCAN", "program": "dft", "energy_above_hull_meV_per_atom": 97, "magnetic_order": "ferromagnetic", "kind_of_order_is_decided_in_this_method": false}, "notes_on_the_results": {"notes": ["By Löwdin's projections, Co's d orbitals hold 8.04 electrons, and dxy + dx²−y² − (dxz + dyz)/2 − dz² is −0.02, with z along the axis of Vzz. These counts move charge from anions to cations, so they compare only between sites with like neighbours, and to about 0.03 electron. A positive imbalance makes Vzz more positive, but uneven p orbitals, which aren't counted, often outweigh it.", "At Sr and La, a coarser mesh of k-points may change the gradient by up to a quarter, or by 0.04 × 10²¹ V/m² where it is small.", "The remaining notes are on the crystal's structure and ground state.", "Another structure of this formula, one from Alexandria in space group R3m, lies 7 meV per atom below the crystal.", "The magnetic order is undecided, since the lowest states are too close to rank with confidence. DFT often gives a metal weak moments that the real one lacks, so this one's may not be real."]}, "run_times": {"this_property": ["r²SCAN single point with electric field gradients, 2 runs (4 atoms, spin-polarised): 95 s (3,200 k-points) and 3.0 min (7,744 k-points) on 16 vCPUs (Intel Xeon).", "r²SCAN single point (4 atoms, 2,000 k-points, spin-polarised): 78 s on 16 vCPUs (Intel Xeon).", "Together these used 94 vCPU-minutes."]}}